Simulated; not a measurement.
{"formula": "Mn5Ga3", "space_group": "Cmmm", "property": "altermagnetism and spin splitting", "method": {"name": "r²SCAN", "program": "dft", "known_error": "Its classing of a given order agreed with a second analysis for all 137 antiferromagnets in our tests, so it is as sure as the calculated order and structure."}, "notes": ["The remaining notes are on the crystal's structure and ground state.", "A non-collinear magnetic order, of which none was calculated, may be lower.", "r²SCAN can give a metal moments that are too large, or that the real one lacks, and can choose the wrong order.", "r²SCAN's large moments on Mn made several metals' volumes over 5% too large in our tests."], "caution": "The crystal's structure or ground state is in some doubt; see the notes after the results.", "values": {"is_altermagnet": false, "largest_spin_moment_within_a_sphere_μB": 3.54}, "structure": {"cell": {"a": 7.321, "b": 7.878, "c": 3.927}, "sites": [["Mn", "2a", 0, 0, 0], ["Mn", "4e", 0.25, 0.25, 0], ["Mn", "4h", 0.2567, 0, 0.5], ["Ga", "2b", 0.5, 0, 0], ["Ga", "4j", 0, 0.2375, 0.5]], "relaxed_in": "r²SCAN", "starting_structure": "a calculated one from the Alexandria database"}, "ground_state": {"method": "r²SCAN", "program": "dft", "energy_above_hull_meV_per_atom": 25, "magnetic_order": "antiferromagnetic"}, "notes_on_the_results": {"notes": ["In the calculated order, spins are opposed in half of the Mn1–Mn2 pairs at 2.69 Å and in half of the Mn1–Mn3 pairs at 2.72 Å. An element's sites are numbered as they come in the structure. The real crystal's pattern can be another.", "It isn't an altermagnet, since a translation takes one spin's atoms to the other's, which makes the two spins' bands the same at every k-point. None of the orders that were searched is one.", "The remaining notes are on the crystal's structure and ground state.", "In its magnetic order, a distortion shifts atoms by up to 0.09 Å, which is averaged out in the structure that is given."]}}